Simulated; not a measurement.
{"formula": "LaZn4", "space_group": "Cmcm", "property": "electron–phonon coupling and superconductivity", "method": {"name": "Harmonic phonons and their coupling to the electrons by linear response in r²SCAN, without spin–orbit coupling, and then the isotropic Eliashberg equations, with an assumed μ* of 0.13, the conventional value (arXiv:cond-mat/9604124), which we take at the phonons' root mean square energy", "program": "dft", "known_error": "In our tests on 39 superconductors it gave 0.3 to 5.5 times the measured transition temperature, and typically 1.3 times, on 20 its λ was typically 1.5 times the value inferred from experiment, and a few metals that hardly superconduct, or don't, got transitions of up to 12 K."}, "notes": ["The mesh of phonons stands for a supercell 12 Å wide. The electrons' smearing of 0.4 eV, with which the phonons were calculated, can hide a weak charge-density wave. For the sums over the Fermi surface, the phonons and their coupling were interpolated onto a much denser mesh.", "Our own script gets the gap at 0 K, which is Δ and not 2Δ, from the isotropic transition by Mitrović's fit, the coherence length from that gap, and the penetration depth from λ and the plasma energy, as means over directions for a crystal without defects."], "structure": {"cell": {"a": 6.283, "b": 10.193, "c": 6.04}, "sites": [["La", "4c", 0, 0.232, 0.25], ["Zn", "4c", 0, 0.649, 0.25], ["Zn", "4c", 0, 0.8927, 0.25], ["Zn", "8e", 0.2846, 0, 0]], "relaxed_in": "r²SCAN", "starting_structure": "a measured one from the Crystallography Open Database"}, "values": {"electron_phonon_coupling_lambda": 0.55, "lambda_by_the_element_that_moves": {"La": 0.14, "Zn": 0.41}, "three_lowest_branches_share_of_lambda_percent": 30, "most_strongly_coupled_share_of_the_zone_that_gives_half_of_lambda_percent": 43, "superconducting_temperature_K": 1.1, "superconducting_temperature_at_other_mu_star_K": {"0.10": 1.8, "0.16": 0.65}, "superconducting_temperature_anisotropic_K": 1.2, "superconducting_temperature_by_mcmillans_formula_K": 1.3, "superconducting_temperature_by_allen_and_dynes_formula_K": 1.3, "superconducting_gap_meV": 0.17, "gap_spread_percent": 28, "london_penetration_depth_nm": 64, "coherence_length_nm": 360, "sommerfeld_coefficient_with_phonon_enhancement_mJ_per_K2_per_mol_of_formula_units": 9.3, "states_of_both_spins_at_fermi_level_per_eV_per_atom": 0.51, "plasma_energy_eV": 3.8, "root_mean_square_fermi_speed_1e6_m_per_s": 0.46, "coupling_weighted_logarithmic_mean_phonon_energy_meV": 10, "coupling_weighted_root_mean_square_phonon_energy_meV": 13, "lambda_times_mean_square_phonon_energy_meV2": 90, "phonon_energy_below_which_half_of_lambda_lies_meV": 11, "highest_phonon_energy_meV": 27}, "ground_state": {"method": "r²SCAN", "program": "dft", "energy_above_hull_meV_per_atom": 0, "magnetic_order": "none"}, "notes_on_the_results": {"notes": ["The anisotropic transition temperature is from equations that let the gap vary over the Fermi surface, and follow the density of states away from the Fermi level. At a quarter of that temperature, the middle 90% of the states at the Fermi level have gaps of 0.15 to 0.20 meV, a spread of 28% of their mean.", "With an eighth of the points on the mesh for the Fermi surface, λ comes out 7% higher, and the transition 0.4 K higher. That is usually mostly the coarser mesh's own error, and no error bar. The full mesh's density of states is within 3% of the converged one. The phonons' own mesh wasn't refined. At q = (0, 0, 0.5), q = (0, 1, 0.5) and q = (0.5, 0.5, 0) in the reciprocal axes of the cell that is given, where a distortion would double the primitive cell, the phonons are merely interpolated, so an instability there could be missed."]}, "run_times": {"this_property": ["r²SCAN single point, 2 runs (10 atoms): 10 s (48 k-points) and 28 s (504 k-points) on 4 vCPUs (AMD EPYC).", "r²SCAN relaxation (10 atoms, 192 k-points, 4 steps): 12 s on 16 vCPUs (AMD EPYC).", "r²SCAN DFPT electron–phonon coupling with its ground state, Boltzmann resistivity and Eliashberg equations (10 atoms, 216 k-points, 8-point q-mesh, 4,096-point fine k- and q-mesh): 4.6 h on 60 vCPUs (AMD EPYC).", "Together these used 273 vCPU-hours."]}}